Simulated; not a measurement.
{"formula": "BiInSe2", "space_group": "C2/m", "property": "surface energy and work function", "of": {"face": "(0 0 1)", "terminations": ["BiSe, with In at 1.11 Å beneath it as cut", "Se, with In at 1.14 Å beneath it as cut"]}, "method": {"name": "r²SCAN+rVV10 on a slab", "program": "dft", "known_error": "In our r²SCAN tests, work functions were 0.2 eV too low on average and up to 0.7 (37 faces of 16 crystals), and five elements' mean surface energies within 21% of measurement; compounds' are untested."}, "notes": ["The surface stress is rough: in our test on one face of a metal, it went from 0.8 to 1.9 N/m with the mesh and the thickness.", "The cut breaks 5.6 In–Se (2.69 to 2.74 Å) and 2.8 Bi–Se (3.10 Å) bonds per nm², for the two new faces together.", "The slab's two sides differ, so its energy and stress are their means, and any pair of numbers is in the order of the terminations.", "The slab is bare and stoichiometric. A learned potential (PET-OMat) chose its cut and starting positions, from which r²SCAN+rVV10 relaxed it, with its middle held. A reconstruction may have been missed, and no other thickness was tried.", "The values leave out spin–orbit coupling."], "structure": {"cell": {"a": 17.454, "b": 4.116, "c": 6.714, "beta": 90.51}, "sites": [["Bi", "4i", 0.247, 0, 0.6695], ["In", "2a", 0, 0, 0], ["In", "2d", 0, 0.5, 0.5], ["Se", "4i", 0.0865, 0, 0.6612], ["Se", "4i", 0.4141, 0, 0.8302]], "relaxed_in": "r²SCAN+rVV10", "starting_structure": "a calculated one from the Alexandria database", "slab": {"atoms": 16, "thickness_A": 13.4, "surface_cell": {"a": 4.12, "b": 8.97, "gamma": 76.7}}}, "values": {"mean_surface_energy_J_per_m2": 0.42, "work_function_eV": [4.23, 6.26], "mean_tensile_surface_stress_averaged_over_directions_N_per_m": 0.6, "outer_atoms_move_out_from_slab_middle_A": [{"Se": 0.03, "Bi": -0.88}, {"Se": 0.21}]}, "ground_state": {"method": "r²SCAN+rVV10", "program": "dft", "energy_above_hull_meV_per_atom": 42, "magnetic_order": "none"}, "notes_on_the_results": {"notes": ["Another cut of this face gives 0.47 J/m².", "Another cut of this face gives 0.48 J/m², as the mean of its two sides.", "The remaining notes are on the crystal's structure and ground state.", "Spin–orbit coupling takes the ground state's density of states at the Fermi level from 0.02 to 0.04 per eV per atom."]}, "run_times": {"this_property": ["The learned potential PET-OMat, first guess at the structure, which DFT may not use (8 atoms): 8 s on 4 vCPUs (Intel Xeon).", "The learned potential PET-OMat, screening and relaxations of candidate slabs, 3 runs (at most 128 atoms): from 54 s (1 face) to 6.2 min (15 faces) on 16 vCPUs (AMD EPYC), summing to 8.1 min.", "r²SCAN+rVV10 relaxation in a fixed cell, 5 runs (cell with vacuum): from 34 s (16 atoms, 45 k-points, 8 steps) to 4.9 min (32 atoms, 25 k-points, 7 steps) on 16 vCPUs, summing to 12 min.", "r²SCAN+rVV10 single point, 9 runs: from 20 s (8 atoms, 980 k-points) to 2.1 min (32 atoms, 49 k-points, cell with vacuum) on 16 vCPUs, summing to 11 min.", "r²SCAN+rVV10 single point with band energies (32 atoms, 49 k-points, bands at 20 k-points, cell with vacuum): 3.8 min on 16 vCPUs (Intel Xeon).", "Together these used 9.4 vCPU-hours.", "These runs were for 5 cuts of its faces together."]}}